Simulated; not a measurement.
{"material": "amorphous Nb₂O₅ on monolayer MoS₂", "family": "amorphous insulators on monolayer channels", "design": {"channel": "MoS2", "host": "Nb", "guest": null, "share": 0.3, "nitrogen": 0}, "what": "one periodic stack of amorphous Nb₂O₅ and monolayer MoS₂, with two interfaces", "formula": "Mo12Nb32H8O84S24", "method": "A stack is periodic, with one perfect trigonal prismatic sheet of 12 formula units between the two faces of a film of the insulator. The film was melted and quenched alone by the learned potential PET-MAD, with every mass set to 25 u, and four hydrogens on each face, which extra anions balance (two H₂O in an oxide). Restraints kept it within 21 Å, the anions apart, and each hydrogen on an anion near its face. That potential, with D3's dispersion, laid the sheet on the film and set the stack's height. Then r²SCAN+rVV10 relaxed its atoms for up to about eight steps at Γ, and r²SCAN at one other k-point lined up the sheet and the film's middle by the potentials at their atoms. The insulator's edges are medians over 6 cells of the glass alone, which PET-MAD quenched and r²SCAN relaxed. They are from PBE0 with 1/ε∞ of exact exchange, in one snapshot of PET-MAD's zero-point and 300 K vibrations. The sheet is cut from the 2H crystal, as r²SCAN+rVV10 relaxes that. Its edges are the free sheet's in HSE06, each moved as spin–orbit coupling moves r²SCAN's. The code is our DFT code, but for the crystal, the spin–orbit shifts and the glass's ε∞, which are VASP's.", "check_against_measurements": {"summary": "This method failed its check, against 20 barriers for holes by photoemission on MoS₂ and WS₂ of one or more layers. A change of insulator was 1.31 eV off (root mean square), where 0.5 was allowed and predicting no change gives 1.28. The values were 1.0 eV off, and the worst, one each of TiO₂ and ZnO, 2.5 eV. Three changes of channel on silica were 0.95 eV off, against 0.57. Six conduction edges by internal photoemission were from 0.4 eV too low to 1.4 eV too high. These figures are from before hydrogen was tethered to the anions in the melt. The channel's gap, which the barrier for electrons subtracts, is unchecked, as are the density, the permittivity and the bonds.", "properties": {}}, "caveats": ["The barriers rest on the dipoles of the film's faces, which the potential and the assumed amount of hydrogen set, and the standard errors leave that out. The potential feels no long-range field, and nothing keeps a film unpolarised. So a stack's barriers are for the film's middle, between faces whose own can differ by 2 eV. An insulator that is grown on a sheet may meet it quite differently, and its screening of the sheet's gap isn't included.", "A stack has a gap if r²SCAN gives it over 0.3 eV at its one k-point. The others are averaged in, and the mean is unsound if they are the majority.", "By our own rule, a cell is partly crystallised if its cations' strongest Bragg peak is over half a perfect crystal's. Glassy ones have 0.15 to 0.4 of it, and some lie between.", "The hybrid's gaps of these glasses can miss those of real films by about 2 eV either way. Silica's is 9.9 eV against a measured 8.9 (Afanas'ev and Stesmans, 2000).", "The quick quench leaves defects in some films, such as molecules of water, or silicon with under four anions."], "this_stack": {"electron_barrier_ev": 0.559, "hole_barrier_ev": 2.62, "r2scan_gap_at_one_k_point_ev": 1.787}, "mean_of_all_stacks": {"electron_barrier_ev": 0.379, "hole_barrier_ev": 2.801, "percent_with_a_gap": 100.0}, "partly_crystallised": false, "strongest_bragg_peak_of_the_cations": 0.238, "closest_pair_across_without_hydrogen": {"atoms": "S–O", "angstrom": 3.05}, "hydrogens_on_no_anion": 0, "oxygens_with_two_or_more_hydrogens": 2, "quench_ps": 14.7, "structure_from_learned_potential": {"lattice_angstrom": [[11.0, 0.0, 0.0], [-5.5, 9.526, 0.0], [0.0, 0.0, 26.028]], "sites_fractional": [["Mo", 0.1844, 0.6709, 0.0641], ["S", 0.8524, 0.3384, 0.0049], ["S", 0.8502, 0.3382, 0.1237], ["Mo", 0.35, 0.0046, 0.0633], ["S", 0.0184, 0.6704, 0.0046], ["S", 0.017, 0.6719, 0.1235], ["Mo", 0.1829, 0.1728, 0.0631], ["S", 0.8498, 0.8405, 0.0041], ["S", 0.8498, 0.8386, 0.1232], ["Mo", 0.35, 0.5048, 0.0633], ["S", 0.016, 0.1721, 0.0039], ["S", 0.0173, 0.1714, 0.1235], ["Mo", 0.517, 0.8385, 0.0633], ["S", 0.1827, 0.5038, 0.0041], ["S", 0.1848, 0.5049, 0.1237], ["Mo", 0.5156, 0.3379, 0.0631], ["S", 0.1828, 0.0048, 0.0036], ["S", 0.1829, 0.0064, 0.122], ["Mo", 0.6832, 0.6724, 0.0632], ["S", 0.3497, 0.3387, 0.0033], ["S", 0.3497, 0.3389, 0.1228], ["Mo", 0.8501, 0.0058, 0.0638], ["S", 0.5165, 0.6719, 0.0035], ["S", 0.5165, 0.6721, 0.1229], ["Mo", 0.6834, 0.1713, 0.0637], ["S", 0.35, 0.8377, 0.0038], ["S", 0.3514, 0.8389, 0.1232], ["Mo", 0.8507, 0.5045, 0.0639], ["S", 0.5164, 0.1712, 0.0038], ["S", 0.5158, 0.1719, 0.1232], ["Mo", 0.016, 0.8377, 0.0633], ["S", 0.6841, 0.5048, 0.0036], ["S", 0.6826, 0.5053, 0.1229], ["Mo", 0.0177, 0.3378, 0.0644], ["S", 0.6837, 0.0055, 0.0038], ["S", 0.6828, 0.0046, 0.1234], ["O", 0.8049, 0.8315, 0.8352], ["O", 0.798, 0.0056, 0.7572], ["O", 0.3987, 0.3501, 0.3632], ["Nb", 0.7713, 0.0119, 0.471], ["O", 0.05, 0.6496, 0.417], ["O", 0.0552, 0.5704, 0.7457], ["O", 0.4182, 0.2935, 0.8739], ["Nb", 0.7339, 0.6886, 0.4331], ["O", 0.2399, 0.7511, 0.6947], ["O", 0.1587, 0.0391, 0.6547], ["O", 0.346, 0.2735, 0.6111], ["Nb", 0.0036, 0.9455, 0.3793], ["O", 0.5814, 0.0332, 0.8112], ["O", 0.2954, 0.8958, 0.61], ["O", 0.2162, 0.0319, 0.3799], ["O", 0.4822, 0.5301, 0.6707], ["Nb", 0.4542, 0.6917, 0.5236], ["Nb", 0.9576, 0.8945, 0.6659], ["O", 0.4846, 0.8185, 0.5756], ["Nb", 0.9949, 0.28, 0.3467], ["O", 0.2153, 0.3706, 0.5488], ["O", 0.7762, 0.9725, 0.5481], ["O", 0.9554, 0.152, 0.471], ["O", 0.0202, 0.5745, 0.6257], ["Nb", 0.8573, 0.3828, 0.7439], ["O", 0.795, 0.507, 0.7287], ["O", 0.2217, 0.9007, 0.2284], ["O", 0.0821, 0.3646, 0.2922], ["O", 0.7831, 0.076, 0.8668], ["O", 0.4296, 0.1702, 0.4352], ["O", 0.8986, 0.028, 0.6526], ["O", 0.0464, 0.7101, 0.5248], ["Nb", 0.3621, 0.7676, 0.3504], ["Nb", 0.2425, 0.0594, 0.4645], ["O", 0.2654, 0.6547, 0.5174], ["Nb", 0.1722, 0.7189, 0.4753], ["O", 0.6882, 0.0584, 0.4127], ["O", 0.3495, 0.5896, 0.3336], ["O", 0.9077, 0.382, 0.3771], ["O", 0.2243, 0.2217, 0.4624], ["Nb", 0.4667, 0.6271, 0.7439], ["O", 0.9562, 0.2392, 0.572], ["O", 0.3402, 0.5058, 0.4645], ["Nb", 0.4281, 0.1933, 0.3632], ["O", 0.9612, 0.8116, 0.6058], ["O", 0.5005, 0.7779, 0.699], ["O", 0.6162, 0.2725, 0.8058], ["Nb", 0.361, 0.4875, 0.3889], ["O", 0.2894, 0.5899, 0.8725], ["Nb", 0.8578, 0.6986, 0.8501], ["O", 0.5663, 0.0751, 0.2598], ["O", 0.0004, 0.1047, 0.3587], ["Nb", 0.806, 0.0797, 0.6053], ["O", 0.9079, 0.7242, 0.9131], ["O", 0.4868, 0.1534, 0.5937], ["O", 0.5319, 0.7557, 0.8001], ["Nb", 0.4131, 0.8309, 0.6434], ["O", 0.8056, 0.1509, 0.3143], ["O", 0.7246, 0.1591, 0.5028], ["O", 0.8753, 0.5549, 0.3046], ["O", 0.023, 0.4177, 0.4873], ["Nb", 0.73, 0.2136, 0.851], ["O", 0.884, 0.7402, 0.3787], ["O", 0.7691, 0.2542, 0.6091], ["Nb", 0.4867, 0.3604, 0.815], ["O", 0.3133, 0.9161, 0.782], ["O", 0.0455, 0.9065, 0.3085], ["Nb", 0.6343, 0.0662, 0.346], ["O", 0.7844, 0.7443, 0.6893], ["O", 0.891, 0.3497, 0.8132], ["O", 0.8205, 0.4583, 0.5396], ["Nb", 0.6058, 0.1912, 0.6488], ["Nb", 0.7076, 0.9323, 0.8126], ["O", 0.2743, 0.543, 0.7346], ["Nb", 0.9203, 0.6209, 0.583], ["O", 0.8183, 0.9003, 0.4218], ["O", 0.7075, 0.286, 0.9072], ["Nb", 0.224, 0.9353, 0.2989], ["O", 0.0532, 0.9329, 0.4503], ["O", 0.5582, 0.8701, 0.3327], ["O", 0.5897, 0.5451, 0.7567], ["O", 0.3874, 0.1975, 0.7692], ["O", 0.0467, 0.8513, 0.7237], ["Nb", 0.3356, 0.4304, 0.6136], ["O", 0.4768, 0.5659, 0.5633], ["O", 0.7277, 0.5029, 0.413], ["Nb", 0.8864, 0.5407, 0.377], ["Nb", 0.1456, 0.5323, 0.6807], ["O", 0.5752, 0.3344, 0.6746], ["O", 0.7467, 0.5587, 0.6192], ["Nb", 0.1561, 0.342, 0.4829], ["O", 0.153, 0.3726, 0.3991], ["O", 0.6902, 0.2093, 0.7231], ["O", 0.5511, 0.6155, 0.4044], ["O", 0.96, 0.3589, 0.6928], ["O", 0.6205, 0.0073, 0.6376], ["O", 0.0212, 0.7229, 0.8159], ["O", 0.4085, 0.9792, 0.349], ["O", 0.3018, 0.6291, 0.6294], ["O", 0.2049, 0.7522, 0.3145], ["O", 0.4467, 0.033, 0.6923], ["O", 0.7614, 0.6728, 0.4976], ["Nb", 0.1413, 0.7745, 0.7542], ["O", 0.212, 0.0507, 0.5385], ["Nb", 0.2841, 0.0623, 0.6028], ["O", 0.2898, 0.9082, 0.4735], ["Nb", 0.6625, 0.5356, 0.6846], ["O", 0.6863, 0.5075, 0.8541], ["Nb", 0.8668, 0.318, 0.5311], ["Nb", 0.4815, 0.0931, 0.7628], ["O", 0.6104, 0.2366, 0.3495], ["O", 0.5986, 0.8092, 0.479], ["O", 0.3515, 0.1328, 0.2928], ["O", 0.1779, 0.3826, 0.654], ["O", 0.3237, 0.7247, 0.4171], ["O", 0.3814, 0.4642, 0.8072], ["H", 0.6456, 0.1245, 0.2372], ["H", 0.2177, 0.9536, 0.1993], ["H", 0.937, 0.5411, 0.2821], ["H", 0.5114, 0.1221, 0.2579], ["H", 0.3595, 0.6735, 0.8551], ["H", 0.2048, 0.5954, 0.8724], ["H", 0.6865, 0.4502, 0.883], ["H", 0.3178, 0.4694, 0.8322]]}, "structure_after_r2scan": {"lattice_angstrom": [[11.0, 0.0, 0.0], [-5.5, 9.526, 0.0], [0.0, 0.0, 26.028]], "sites_fractional": [["Mo", 0.2104, 0.7063, 0.0684], ["S", 0.8772, 0.3727, 0.0082], ["S", 0.8767, 0.3733, 0.1282], ["Mo", 0.3771, 0.0394, 0.0682], ["S", 0.0446, 0.7061, 0.0083], ["S", 0.0428, 0.7056, 0.1281], ["Mo", 0.2103, 0.2072, 0.0681], ["S", 0.8771, 0.8743, 0.0081], ["S", 0.8766, 0.8727, 0.1281], ["Mo", 0.3771, 0.5399, 0.068], ["S", 0.0435, 0.2069, 0.0082], ["S", 0.0439, 0.2069, 0.1283], ["Mo", 0.5441, 0.8733, 0.0679], ["S", 0.21, 0.5399, 0.0082], ["S", 0.2108, 0.5399, 0.1283], ["Mo", 0.543, 0.3727, 0.0681], ["S", 0.2102, 0.0398, 0.0081], ["S", 0.2096, 0.0398, 0.1275], ["Mo", 0.7105, 0.7067, 0.0678], ["S", 0.3765, 0.3732, 0.0079], ["S", 0.377, 0.3736, 0.1281], ["Mo", 0.8773, 0.0402, 0.0683], ["S", 0.5437, 0.7066, 0.0078], ["S", 0.5441, 0.7066, 0.1278], ["Mo", 0.71, 0.2066, 0.0681], ["S", 0.3769, 0.8729, 0.0081], ["S", 0.378, 0.8727, 0.1279], ["Mo", 0.8769, 0.5396, 0.0679], ["S", 0.5427, 0.2057, 0.0083], ["S", 0.5433, 0.2064, 0.1284], ["Mo", 0.0429, 0.8724, 0.0679], ["S", 0.7097, 0.5391, 0.0078], ["S", 0.7101, 0.5398, 0.1277], ["Mo", 0.0437, 0.3733, 0.0684], ["S", 0.7108, 0.0404, 0.0081], ["S", 0.7102, 0.0401, 0.1282], ["O", 0.7831, 0.8218, 0.8335], ["O", 0.7734, 0.9991, 0.7574], ["O", 0.4069, 0.3365, 0.3624], ["Nb", 0.7726, 0.9925, 0.4719], ["O", 0.071, 0.649, 0.4139], ["O", 0.0346, 0.5601, 0.7425], ["O", 0.4105, 0.2958, 0.8692], ["Nb", 0.7434, 0.6686, 0.4402], ["O", 0.2164, 0.7412, 0.6892], ["O", 0.1405, 0.0283, 0.6523], ["O", 0.3295, 0.2668, 0.6137], ["Nb", 0.0085, 0.9273, 0.3804], ["O", 0.5602, 0.028, 0.8096], ["O", 0.2802, 0.8907, 0.6057], ["O", 0.2247, 0.0203, 0.3795], ["O", 0.4629, 0.5214, 0.6687], ["Nb", 0.443, 0.6795, 0.5197], ["Nb", 0.9402, 0.8846, 0.6626], ["O", 0.4661, 0.8062, 0.571], ["Nb", 0.0088, 0.2647, 0.3432], ["O", 0.2031, 0.3549, 0.5466], ["O", 0.7707, 0.9574, 0.5486], ["O", 0.9598, 0.1292, 0.4743], ["O", 0.997, 0.565, 0.6208], ["Nb", 0.8358, 0.3739, 0.7422], ["O", 0.7757, 0.5003, 0.7263], ["O", 0.2306, 0.9031, 0.2299], ["O", 0.1098, 0.3364, 0.2901], ["O", 0.7599, 0.0671, 0.8666], ["O", 0.4375, 0.1612, 0.4347], ["O", 0.8812, 0.0204, 0.6531], ["O", 0.0383, 0.7017, 0.5222], ["Nb", 0.3797, 0.7685, 0.3547], ["Nb", 0.2512, 0.0566, 0.4642], ["O", 0.2481, 0.6372, 0.5148], ["Nb", 0.1757, 0.7273, 0.4768], ["O", 0.7128, 0.0562, 0.4108], ["O", 0.3653, 0.5861, 0.3428], ["O", 0.9302, 0.3829, 0.3672], ["O", 0.2332, 0.2189, 0.4578], ["Nb", 0.446, 0.6198, 0.7416], ["O", 0.9437, 0.2296, 0.5726], ["O", 0.3321, 0.4983, 0.4646], ["Nb", 0.4414, 0.1835, 0.3624], ["O", 0.9423, 0.802, 0.6021], ["O", 0.4795, 0.7702, 0.6952], ["O", 0.6112, 0.2734, 0.7999], ["Nb", 0.3678, 0.4687, 0.3927], ["O", 0.2369, 0.5425, 0.8658], ["Nb", 0.8454, 0.696, 0.8491], ["O", 0.5774, 0.0658, 0.2603], ["O", 0.999, 0.084, 0.3613], ["Nb", 0.7904, 0.0687, 0.6041], ["O", 0.8967, 0.7233, 0.9117], ["O", 0.4717, 0.1502, 0.5892], ["O", 0.5082, 0.7486, 0.7971], ["Nb", 0.3934, 0.82, 0.6393], ["O", 0.8183, 0.1441, 0.3104], ["O", 0.7181, 0.1384, 0.502], ["O", 0.8667, 0.5557, 0.308], ["O", 0.0067, 0.3893, 0.4833], ["Nb", 0.7141, 0.2082, 0.8489], ["O", 0.8836, 0.7234, 0.3818], ["O", 0.7521, 0.2429, 0.6055], ["Nb", 0.4794, 0.3611, 0.8104], ["O", 0.2956, 0.9103, 0.7753], ["O", 0.0495, 0.8861, 0.311], ["Nb", 0.6516, 0.0637, 0.3449], ["O", 0.7637, 0.7342, 0.6833], ["O", 0.8775, 0.3394, 0.81], ["O", 0.8064, 0.4433, 0.5345], ["Nb", 0.5882, 0.1823, 0.6448], ["Nb", 0.686, 0.9224, 0.813], ["O", 0.2535, 0.536, 0.7299], ["Nb", 0.8959, 0.6107, 0.577], ["O", 0.8245, 0.8788, 0.4266], ["O", 0.6946, 0.2863, 0.9038], ["Nb", 0.233, 0.9253, 0.3009], ["O", 0.0659, 0.911, 0.4496], ["O", 0.5729, 0.8651, 0.3345], ["O", 0.5757, 0.5445, 0.7535], ["O", 0.3784, 0.1934, 0.7663], ["O", 0.0222, 0.8372, 0.7208], ["Nb", 0.3164, 0.4229, 0.6134], ["O", 0.462, 0.5578, 0.5618], ["O", 0.755, 0.4923, 0.4231], ["Nb", 0.901, 0.5337, 0.3783], ["Nb", 0.1211, 0.5239, 0.677], ["O", 0.5588, 0.3259, 0.6718], ["O", 0.7258, 0.5464, 0.6151], ["Nb", 0.1445, 0.3236, 0.4811], ["O", 0.156, 0.356, 0.3982], ["O", 0.6717, 0.1973, 0.7189], ["O", 0.5585, 0.5808, 0.4139], ["O", 0.936, 0.3514, 0.6893], ["O", 0.6008, 0.9971, 0.6322], ["O", 0.0067, 0.7171, 0.8135], ["O", 0.4258, 0.9778, 0.3496], ["O", 0.2824, 0.6178, 0.6255], ["O", 0.2244, 0.7482, 0.3156], ["O", 0.4295, 0.0257, 0.6873], ["O", 0.7763, 0.6639, 0.5061], ["Nb", 0.1219, 0.7655, 0.7514], ["O", 0.2001, 0.0544, 0.5366], ["Nb", 0.269, 0.0573, 0.6008], ["O", 0.3034, 0.9161, 0.4843], ["Nb", 0.6448, 0.5273, 0.6815], ["O", 0.6762, 0.5034, 0.8514], ["Nb", 0.8531, 0.3033, 0.5295], ["Nb", 0.4697, 0.0883, 0.7587], ["O", 0.6274, 0.2331, 0.3511], ["O", 0.6012, 0.7944, 0.4787], ["O", 0.3616, 0.1234, 0.2935], ["O", 0.1548, 0.3726, 0.6512], ["O", 0.3494, 0.7525, 0.4223], ["O", 0.3621, 0.4529, 0.8002], ["H", 0.6478, 0.1029, 0.2337], ["H", 0.2355, 0.9663, 0.2027], ["H", 0.8775, 0.5048, 0.28], ["H", 0.516, 0.1047, 0.2556], ["H", 0.2975, 0.6415, 0.8596], ["H", 0.1431, 0.5273, 0.8691], ["H", 0.6754, 0.4456, 0.8804], ["H", 0.2909, 0.4506, 0.8236]]}, "definitions": "The barrier for holes is the channel's valence edge less the insulator's, and that for electrons is the insulator's conduction edge less the channel's. By our own rule, the glass's valence edge passes over one filled level for every 20 anions, which in oxides usually puts it 0.2 to 0.7 eV under the highest, and with nitrogen can put it further. Its conduction edge passes over up to as many empty levels that are spread over fewer than ten atoms.", "run_times": ["r²SCAN and HSE06 on the channel in our DFT code, 2 runs (3 to 12 atoms): 8 to 30 s each on 16 vCPUs (AMD EPYC, Intel Xeon).", "melt, quench and vibrations of the glass with PET-MAD, 6 runs (98 atoms): 1,696 to 1,790 s each on 4 vCPUs (Intel Xeon).", "r²SCAN relaxation of the glass in our DFT code, 6 runs (98 atoms): 217 to 749 s each on 16 vCPUs (AMD EPYC, Intel Xeon).", "levels of the glass in our DFT code, once with HSE06 and twice with dielectric-dependent PBE0, 6 runs (98 atoms): 242 to 459 s each on 16 vCPUs (AMD EPYC).", "melt and quench of the film with PET-MAD, 16 runs (124 atoms): 790 to 2,065 s each on 4 vCPUs (AMD EPYC, Intel Xeon).", "relaxation of the sheet on the film with PET-MAD and D3, 16 runs (160 atoms): 297 to 2,039 s each on 4 vCPUs (AMD EPYC, Intel Xeon).", "r²SCAN+rVV10 relaxation of the stack in our DFT code, 16 runs (160 atoms): 59 to 132 s each on 16 vCPUs (AMD EPYC, Intel Xeon)."]}